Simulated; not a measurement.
{"formula": "Cu6TiNbTe8", "space_group": "P-4m2", "property": "electric field gradients and quadrupole couplings", "method": {"name": "r²SCAN+rVV10", "program": "dft", "known_error": "In our tests on 74 crystals, 83 quadrupole couplings of various elements lay typically 10% from the measured ones, and within 25% four times in five, though small ones can be far off."}, "notes": ["The gradients are for atoms at rest. Vzz is the tensor's principal value of largest size. A coupling is the size of eQVzz/h, for the isotope's tabulated quadrupole moment Q (Stone, IAEA, INDC(NDS)-0833, 2021). A site's number counts its element's sites in the structure's order.", "Spin–orbit coupling is left out, which can move the gradients at and beside Te. In our tests it moved some heavy elements' by next to nothing, and Bi's in Bi₂Se₃ by over half."], "caution": "Some of these results are doubtful; see the notes after them.", "structure": {"cell": {"a": 8.322, "c": 5.887}, "sites": [["Cu", "1a", 0, 0, 0], ["Cu", "1b", 0.5, 0.5, 0], ["Cu", "4i", 0.2508, 0.2508, 0.5], ["Ti", "1c", 0.5, 0.5, 0.5], ["Nb", "1d", 0, 0, 0.5], ["Te", "4j", 0.2604, 0, 0.2403], ["Te", "4k", 0.2411, 0.5, 0.2407]], "relaxed_in": "r²SCAN+rVV10", "starting_structure": "a guess, made by putting other elements into another crystal's structure, and relaxing or resizing it with learned potentials"}, "values": {"sites": {"Cu1": {"Vzz_1e21_V_per_m2": -1.91, "asymmetry": 0.0, "Vzz_axis": "along c", "isotope": "63Cu", "quadrupole_coupling_size_MHz": 10.2, "highest_NQR_line_MHz": 5.08}, "Cu2": {"Vzz_1e21_V_per_m2": -1.08, "asymmetry": 0.0, "Vzz_axis": "along c", "isotope": "63Cu", "quadrupole_coupling_size_MHz": 5.73, "highest_NQR_line_MHz": 2.86}, "Cu3": {"Vzz_1e21_V_per_m2": 2.14, "asymmetry": 0.5, "Vzz_axis": "at 88° to its shortest bond (to Te)", "isotope": "63Cu", "quadrupole_coupling_size_MHz": 11.4, "highest_NQR_line_MHz": 5.92}, "Ti": {"Vzz_1e21_V_per_m2": 0.05, "asymmetry": 0.0, "isotope": "49Ti", "quadrupole_coupling_size_MHz": 0.326, "highest_NQR_line_MHz": 0.07}, "Nb": {"Vzz_1e21_V_per_m2": 0.17, "asymmetry": 0.0, "isotope": "93Nb", "quadrupole_coupling_size_MHz": 1.35, "highest_NQR_line_MHz": 0.225}, "Te1": {"Vzz_1e21_V_per_m2": -14.6, "asymmetry": 0.07}, "Te2": {"Vzz_1e21_V_per_m2": -15.4, "asymmetry": 0.0}}}, "ground_state": {"method": "r²SCAN+rVV10", "program": "dft", "energy_above_hull_meV_per_atom": 8, "magnetic_order": "none"}, "notes_on_the_results": {"notes": ["By Löwdin's projections, Cu1's d orbitals hold 9.75 electrons, and dxy + dx²−y² − (dxz + dyz)/2 − dz² is +0.02, with z along the axis of Vzz; Cu2's d orbitals hold 9.75 electrons, and dxy + dx²−y² − (dxz + dyz)/2 − dz² is +0.03, with z along the axis of Vzz; Cu3's d orbitals hold 9.75 electrons, and dxy + dx²−y² − (dxz + dyz)/2 − dz² is 0.00, with z along the axis of Vzz. These counts move charge from anions to cations, so they compare only between sites with like neighbours, and to about 0.03 electron. A positive imbalance makes Vzz more positive, but uneven p orbitals, which aren't counted, often outweigh it.", "At Ti, Nb, Te1 and Te2, a coarser mesh of k-points may change the gradient by up to a quarter, or by 0.04 × 10²¹ V/m² where it is small.", "The remaining notes are on the crystal's structure and ground state.", "The ground state's Fermi level lies about 0.2 eV below a gap of about 1.1 eV, with 1 hole between them for every 16 atoms."]}, "run_times": {"this_property": ["r²SCAN+rVV10 single point with electric field gradients, 2 runs (16 atoms): 33 s (448 k-points) and 54 s (250 k-points) on 16 vCPUs.", "r²SCAN+rVV10 single point (16 atoms, 512 k-points): 49 s on 16 vCPUs (AMD EPYC).", "Together these used 36 vCPU-minutes."]}}